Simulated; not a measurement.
{"formula": "Zn3SnF8", "space_group": "Cm", "property": "phonon spectrum", "method": {"name": "harmonic phonons by finite displacements in r²SCAN", "program": "Our DFT code for the forces and phonopy 4.13 for the interpolation, with our own scripts for the force constants and sums", "known_error": "In our tests of r²SCAN, 11 of 136 crystals with a measured structure had an imaginary mode, and in 7 crystals whose lowest mode was at 20i to 73i cm⁻¹, VASP's lay within 9 cm⁻¹ of it."}, "notes": ["The force constants are from frozen waves at 6 distinct wavevectors, on a superlattice that is at least 8 Å across.", "The LO–TO splitting is from Born charges and ε∞ found by perturbation theory in our DFT code with r²SCAN.", "The optical frequencies at Γ are without the shift of the longitudinal modes.", "The zone's boundary is listed only where a wave doubles the cell.", "The dispersion's lines are in the reciprocal axes of the conventional cell, and run from Γ up to the wave that doubles the primitive cell. A point with * is interpolated, which is least sure for the lowest branches, and can make a real mode imaginary. At ζ = 0 the longitudinal modes have their shift for that direction. On a superlattice under 10 Å across, a low mode with * can be off by half or more, as one was in our test of HfVGe.", "A negative frequency is an imaginary one.", "Wavevectors q are in the reciprocal axes of the conventional cell.", "The values leave out spin–orbit coupling.", "The remaining notes are on the crystal's structure and ground state.", "The gap of a halide in r²SCAN is typically 25 to 35% too narrow, by our tests."], "caution": "Some of these results are doubtful; see the notes after them.", "structure": {"cell": {"a": 12.003, "b": 4.067, "c": 8.675, "beta": 118.45}, "sites": [["Zn", "2a", 0, 0, 0], ["Zn", "2a", 0.097, 0, 0.4686], ["Zn", "2a", 0.2735, 0, 0.9346], ["Sn", "2a", 0.3618, 0, 0.442], ["F", "2a", 0.0882, 0, 0.8658], ["F", "2a", 0.1112, 0, 0.2589], ["F", "2a", 0.2381, 0, 0.6892], ["F", "2a", 0.31, 0, 0.1824], ["F", "2a", 0.4692, 0, 0.9982], ["F", "2a", 0.5572, 0, 0.4784], ["F", "2a", 0.8195, 0, 0.9515], ["F", "2a", 0.9141, 0, 0.4002]], "relaxed_in": "r²SCAN", "starting_structure": "a calculated one from the Alexandria database"}, "values": {"has_imaginary_modes": true, "most_imaginary_frequency_cm-1": -53, "most_imaginary_at": "q = (1/2, 1/2, 1/2)", "highest_frequency_cm-1": 597, "optical_frequencies_at_gamma_cm-1": [44, 46, 89, 99, 102, 110, 113, 121, 132, 137, 141, 145, 161, 166, 173, 195, 209, 217, 267, 273, 280, 282, 302, 312, 316, 356, 384, 406, 409, 451, 502, 529, 566], "highest_longitudinal_frequency_at_gamma_cm-1": 597, "frequencies_at_zone_boundary_cm-1": {"q = (1/2, 1/2, 1/2)": [-53, 63, 65, 76, 80, 90, 105, 109, 113, 127, 140, 152, 167, 172, 176, 184, 186, 192, 200, 212, 227, 230, 252, 263, 282, 293, 300, 306, 368, 408, 422, 432, 466, 507, 541, 562], "q = (1/2, 1/2, 0)": [-50, 52, 64, 75, 84, 92, 100, 111, 116, 130, 137, 150, 165, 174, 179, 186, 189, 195, 199, 209, 223, 227, 248, 265, 287, 294, 302, 306, 367, 405, 423, 449, 457, 509, 530, 564], "q = (1, 0, 1/2)": [-21, 27, 41, 59, 78, 93, 101, 104, 107, 117, 126, 131, 141, 144, 152, 163, 164, 170, 188, 210, 248, 255, 267, 283, 288, 300, 310, 334, 368, 407, 409, 420, 466, 503, 547, 568], "q = (1, 0, 0)": [18, 37, 48, 53, 59, 95, 101, 107, 108, 117, 125, 127, 140, 143, 151, 163, 164, 177, 192, 210, 239, 261, 267, 286, 298, 298, 301, 342, 370, 406, 410, 415, 459, 508, 537, 574], "q = (0, 0, 1/2)": [24, 26, 34, 39, 55, 72, 92, 99, 110, 121, 126, 131, 136, 140, 144, 161, 164, 173, 198, 210, 240, 273, 277, 284, 290, 300, 310, 325, 358, 385, 405, 410, 456, 501, 576, 585]}, "dispersion_cm-1": {"(ζ, 0, 0)": {"ζ = 0": [0, 0, 0, 44, 46, 91, 99, 102, 110, 121, 126, 132, 137, 144, 146, 161, 170, 178, 196, 211, 229, 269, 277, 282, 302, 305, 316, 335, 364, 406, 409, 415, 459, 506, 535, 572], "ζ = 1/2*": [14, 24, 39, 48, 58, 85, 100, 106, 109, 118, 129, 129, 139, 143, 150, 159, 162, 182, 196, 208, 232, 264, 273, 284, 300, 302, 310, 339, 367, 406, 410, 415, 459, 507, 537, 572], "ζ = 1": [18, 37, 48, 53, 59, 95, 101, 107, 108, 117, 125, 127, 140, 143, 151, 163, 164, 177, 192, 210, 239, 261, 267, 286, 298, 298, 301, 342, 370, 406, 410, 415, 459, 508, 537, 574]}, "(0, ζ, 0)": {"ζ = 0": [0, 0, 0, 44, 46, 89, 99, 102, 111, 113, 124, 132, 141, 145, 145, 166, 173, 195, 200, 209, 217, 267, 273, 280, 288, 312, 316, 356, 384, 399, 407, 446, 451, 502, 529, 566], "ζ = 1/2*": [-50, 53, 64, 73, 85, 97, 102, 109, 117, 122, 139, 151, 168, 172, 179, 185, 187, 195, 202, 203, 228, 236, 245, 262, 281, 293, 301, 313, 367, 405, 426, 447, 457, 509, 530, 564], "ζ = 1": [18, 37, 48, 53, 59, 95, 101, 107, 108, 117, 125, 127, 140, 143, 151, 163, 164, 177, 192, 210, 239, 261, 267, 286, 298, 298, 301, 342, 370, 406, 410, 415, 459, 508, 537, 574]}, "(0, 0, ζ)": {"ζ = 0": [0, 0, 0, 44, 46, 89, 99, 102, 110, 118, 121, 132, 137, 145, 145, 161, 166, 179, 198, 212, 218, 270, 276, 282, 292, 302, 312, 334, 357, 384, 406, 409, 453, 503, 562, 597], "ζ = 1/4*": [15, 16, 29, 42, 45, 83, 97, 99, 110, 121, 122, 132, 136, 142, 146, 161, 165, 174, 200, 208, 231, 271, 277, 283, 291, 301, 311, 330, 357, 384, 406, 410, 455, 502, 567, 593], "ζ = 1/2": [24, 26, 34, 39, 55, 72, 92, 99, 110, 121, 126, 131, 136, 140, 144, 161, 164, 173, 198, 210, 240, 273, 277, 284, 290, 300, 310, 325, 358, 385, 405, 410, 456, 501, 576, 585]}}, "density_of_states": {"bin_width_cm-1": 40, "percent_of_modes": [3, 9, 13, 12, 15, 7, 7, 10, 2, 4, 6, 4, 3, 3, 3], "percent_imaginary": 1.6}, "mean_frequency_cm-1": null, "zero_point_energy_meV_per_atom": null, "vibrational_entropy_J_per_K_mol_atoms": null, "isochoric_heat_capacity_J_per_K_mol_atoms": null}, "ground_state": {"method": "r²SCAN", "program": "our DFT code", "energy_above_hull_meV_per_atom": 102, "magnetic_order": "none"}, "notes_on_the_results": {"notes": ["There are imaginary modes at 3 of the 6 wavevectors that were calculated. The lowest calculated mode is 53i cm⁻¹ at q = (1/2, 1/2, 1/2). It has 82% of its kinetic energy on F and 16% on Sn. F moves furthest. So the crystal would distort at 0 K, unless zero-point motion prevents it. Heat can make such a structure stable, which harmonic phonons can't show.", "The sums over the modes don't count as values, since they need every mode to be real. With every imaginary mode, which is 1.6% of all, taken as a real one of the same size, the sums over the zone give a mean frequency of 233 cm⁻¹, a zero-point energy of 43.4 meV per atom, and at 298 K an entropy of 29.7 and a heat capacity of 21.9 J/(K·mol of atoms). The lowest gap in the spectrum runs from 473 to 501 cm⁻¹."]}, "run_times": {"this_property": ["Our DFT code, r²SCAN single point, 193 runs: from 11 s (12 atoms, 64 k-points) to 60 s (24 atoms, 32 k-points) on 4 vCPUs, summing to 87 min.", "Our DFT code, r²SCAN DFPT permittivity and Born charges with their ground state (12 atoms, 60 k-points, further k-points of its own for the field's response): 12 s on 16 vCPUs (AMD EPYC).", "phonopy, phonon spectrum and thermal properties from given force constants (12 atoms): 6 s on 4 vCPUs (AMD EPYC).", "phonopy, phonon density of states from given force constants (12 atoms): 3 s on 4 vCPUs (AMD EPYC).", "phonopy, phonon dispersion from given force constants (12 atoms): 1 s on 4 vCPUs (AMD EPYC).", "Together these used 5.9 vCPU-hours."]}}